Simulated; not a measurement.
{"formula": "Na8SnSb4", "space_group": "Fd-3m", "property": "band gap", "method": {"name": "HSE06, without phonons or spin–orbit coupling, but for the values that name the coupling", "program": "dft"}, "notes": ["HSE06's band edges were sought on its k-mesh, at points where the ground state's bands lie at or near their edges, and where its own levels pointed to a narrower gap. So a place that symmetry doesn't fix is usually taken from those bands, and is only rough.", "The change that spin–orbit coupling makes to the gap is from HSE06 made self-consistent with it.", "In our tests on 16 gaps under 4 eV, HSE06 with the coupling was 0.2 eV narrower than measured on average, and it can be 1 eV narrower in an ionic crystal.", "Coordinates of k are in the reciprocal axes of the conventional cell."], "caution": "The crystal's structure or ground state is in some doubt; see the notes after the results.", "structure": {"origin_choice": 2, "cell": {"a": 14.717}, "sites": [["Na", "16c", 0, 0, 0], ["Na", "48f", 0.3963, 0.125, 0.125], ["Sn", "8a", 0.125, 0.125, 0.125], ["Sb", "32e", 0.2366, 0.2366, 0.2366]], "relaxed_in": "r²SCAN+rVV10", "starting_structure": "a measured one from the Crystallography Open Database"}, "values": {"band_gap_eV": 0.79, "gap_type": "indirect, but nearly direct", "valence_top_at": "near k = (0.31, 0.31, 0)", "conduction_bottom_at": "Γ", "least_direct_gap_eV": 0.81, "least_direct_gap_at": "Γ", "band_gap_with_spin_orbit_eV": 0.62, "gap_type_with_spin_orbit": "direct, or nearly so", "least_direct_gap_with_spin_orbit_eV": 0.62}, "ground_state": {"method": "r²SCAN+rVV10", "program": "dft", "energy_above_hull_meV_per_atom": 0, "band_gap_eV": 0.46, "band_gap_with_spin_orbit_eV": 0.32, "magnetic_order": "none"}, "notes_on_the_results": {"notes": ["At their nearest, the two edges' k-points lie 0.18 Å⁻¹ apart.", "The coupling changes the ground state's gap by at most a third, and on average narrows its direct gaps by under a third of the least one, so the bands are taken not to be inverted by it.", "The remaining notes are on the crystal's structure and ground state.", "The ground state's band edges weren't searched for again with spin–orbit coupling, so its gap with that may be too wide."], "on_the_method": {"known_error": "In our tests on 27 semiconductors to which it gave under 1 eV, HSE06 missed the measured gap by 0.2 eV on average."}}, "run_times": {"this_property": ["HSE06 single point with band energies, 2 runs (26 atoms): 29 s (16 k-points, bands at 3 k-points) and 35 s (3×3×3 k-mesh, bands at 4 k-points) on 32 vCPUs (AMD EPYC).", "HSE06+SOC single point with band energies (26 atoms, 16 k-points, bands at 1 k-point): 4.7 min on 32 vCPUs (AMD EPYC).", "Together these used 3.1 vCPU-hours."]}}